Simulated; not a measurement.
{"formula": "Ba3MnSb2O6", "space_group": "P-3m1", "property": "relaxed structure and formation energy", "method": {"name": "r²SCAN+U (U = 1.7 eV on Mn)", "program": "dft", "known_error": "On oxides and halides with a U in our tests, it missed measured formation enthalpies by 0.03 eV per atom and volumes by 1% on average. Its competing phases and elements may have used any of our builds. Put on one zero, their energies agreed within 0.13 meV per atom in nine of ten, but about one magnetic run in fifty ended in another state."}, "notes": ["A learned potential took the relaxation's first steps, and DFT finished it. No distortion of lower symmetry was looked for, except any that an order of spins or orbitals brings, so the crystal may be unstable against one.", "The values with spin–orbit coupling rest on a further run, with no atom moved and the spins started along c. All the others leave it out.", "The hull is built from a list of measured and predicted phases of these elements, in the same method. Most of those were relaxed by a learned potential and then loosely by DFT, which in a few left the potential's cell as it was.", "The energies of the metals with a U, and of O₂, F₂ and Cl₂, each have a shift that is fitted to measured formation enthalpies.", "The states at the Fermi level are averaged over about 0.1 eV.", "A label such as Ba1 counts that element's sites, in the structure's order.", "The formation energy is relative to bcc Ba, Mn's fitted energy, rhombohedral Sb and O₂'s fitted energy.", "Our list of phases has no other structure of this formula, so none was compared.", "A non-collinear magnetic order, of which none was calculated, may be lower.", "r²SCAN+U can choose the wrong magnetic order, or give one to a crystal that really has none."], "caution": "Some of these results are doubtful; see the notes after them.", "structure": {"cell": {"a": 5.887, "c": 7.021}, "sites": [["Ba", "1a", 0, 0, 0], ["Ba", "2d", "1/3", "2/3", 0.3586], ["Mn", "1b", 0, 0, 0.5], ["Sb", "2d", "1/3", "2/3", 0.8509], ["O", "6i", 0.1723, 0.8277, 0.6834]], "relaxed_in": "r²SCAN+U (U = 1.7 eV on Mn)", "before_relaxation": {"source": "a calculated one from the Alexandria database", "space_group": "P-3m1", "cell": {"a": 5.97, "c": 7.098}, "sites": [["Ba", "1a", 0, 0, 0], ["Ba", "2d", "1/3", "2/3", 0.358], ["Mn", "1b", 0, 0, 0.5], ["Sb", "2d", "1/3", "2/3", 0.8505], ["O", "6i", 0.1723, 0.8277, 0.6838]]}}, "values": {"formation_energy_eV_per_atom": -2.237, "energy_above_hull_meV_per_atom": 106, "band_gap_eV": 0.0, "states_at_fermi_level_per_eV_per_atom": 0.19, "unenhanced_sommerfeld_coefficient_mJ_per_K2_per_mol_of_atoms": 0.44, "density_g_per_cm3": 6.35, "volume_Å3_per_atom": 17.56, "magnetic_order": "antiferromagnetic", "kind_of_order_is_decided_in_this_method": false, "net_moment_μB_per_formula_unit": 0.0, "formation_energy_with_spin_orbit_eV_per_atom": -2.233, "band_gap_with_spin_orbit_eV": 0.0, "states_at_fermi_level_with_spin_orbit_per_eV_per_atom": 0.19, "dimensions_of_bonding": 3, "is_polar": false, "nearest_neighbours_Å": {"Sb–O": 2.02, "Mn–O": 2.18, "Ba–O": 2.81}, "neighbours": {"Ba1": "6 O at 2.83 Å", "Ba2": "9 O (3 at 2.81 and 6 at 2.96 Å)", "Mn": "6 O at 2.18 Å [MnO₆ octahedron]", "Sb": "3 O at 2.02 Å [SbO₃ trigonal pyramid]", "O": "1 Sb at 2.02 Å, 1 Mn at 2.18 Å (Sb–O–Mn 179°) and 4 Ba (1 at 2.81, 1 at 2.83 and 2 at 2.96 Å)"}, "shortest_distances_of_other_pairs_Å": {"Ba–Sb": 3.46, "Ba–Mn": 3.51, "Ba–Ba": 3.94, "Sb–Sb": 3.99}, "lowest_mixture_of_other_formulas": [{"formula": "Ba3Sb2O6", "space_group": "P-1", "share_of_atoms": 0.535, "formation_energy_eV_per_atom": -2.48, "structure_is_from": "the Materials Project"}, {"formula": "Ba2Mn2O5", "space_group": "Ama2", "share_of_atoms": 0.375, "formation_energy_eV_per_atom": -2.559, "structure_is_from": "our own calculations"}, {"formula": "BaSb3", "space_group": "C2/m", "share_of_atoms": 0.083, "formation_energy_eV_per_atom": -0.694, "structure_is_from": "the Materials Project"}, {"formula": "Sb", "share_of_atoms": 0.007}], "energy_above_that_mixture_meV_per_atom": 106}, "notes_on_the_results": {"notes": ["Through its 6 O, Ba1 shares faces with 2 Mn, edges with 6 Ba, and corners with 6 Ba (Ba–O–Ba 177°) and 6 Sb. Through its 9 O, Ba2 shares faces with 3 Ba, 3 Mn and 1 Sb, edges with 3 Ba and 3 Sb, and corners with 9 Ba. Through its 6 O, Mn shares faces with 8 Ba, and corners with 6 Sb. Through its 3 O, Sb shares a face with 1 Ba, edges with 3 Ba, and corners with 3 Ba and 3 Mn.", "The relaxed crystal is itself among the listed phases, one from Alexandria.", "The magnetic order is undecided, since the lowest states are too close to rank with confidence.", "In its magnetic order, a distortion shifts atoms by up to 0.01 Å, which is averaged out in the structure that is given.", "Occupations of the d shells' natural orbitals, out of 1 for each spin, with U = 1.7 eV on Mn: Mn, majority 1.00 × 3, 0.97 × 2 and minority 0.09 × 2, 0.04 × 3.", "The electrons with a U may settle in several states, and this is the lowest that a search found in this cell.", "The crystal comes out as a metal with its U, which suits insulators: a U favours moments, and an order of charges or orbitals that would open a gap can be missed."]}, "run_times": {"relaxation_and_ground_state": ["The learned potential PET-OMat, first guess at the structure, which DFT may not use (12 atoms): 10 s on 4 vCPUs (AMD EPYC).", "r²SCAN+U single point, 11 runs (spin-polarised): from 13 s (12 atoms, 4×4×4 k-mesh) to 35 s (24 atoms, 16 k-points, light settings) on 4 vCPUs (AMD EPYC), summing to 3.3 min.", "r²SCAN+U single point, 7 runs (spin-polarised): from 10 s (24 atoms, 72 k-points, light settings) to 52 s (24 atoms, 288 k-points) on 16 vCPUs (AMD EPYC), summing to 2.8 min.", "r²SCAN+U search for the lowest filling of the orbitals, 2 runs (spin-polarised, light settings): 8 s (12 atoms, 18 k-points) and 19 s (24 atoms, 9 k-points) on 4 vCPUs (AMD EPYC).", "r²SCAN+U relaxation, 2 runs (spin-polarised): 16 s (12 atoms, 243 k-points, 6 steps) and 43 s (24 atoms, 108 k-points, 5 steps) on 16 vCPUs (AMD EPYC).", "r²SCAN+U single point with band energies (24 atoms, 288 k-points, bands at 180 k-points, spin-polarised): 86 s on 16 vCPUs (AMD EPYC).", "r²SCAN+U single point with density of states (24 atoms, 45 k-points, 360-point k-mesh for the density of states, spin-polarised): 51 s on 16 vCPUs (AMD EPYC).", "r²SCAN+U+SOC single point with density of states (24 atoms, 45 k-points, 360-point k-mesh for the density of states): 11 min on 16 vCPUs (AMD EPYC).", "Together these used 4.8 vCPU-hours."]}}